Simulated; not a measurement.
{"formula": "NaAgZn2Cl6", "space_group": "C2/c", "property": "orbital make-up of the electronic states", "method": {"name": "r²SCAN+rVV10, with Löwdin's projections of the states", "program": "our DFT code", "known_error": "In our tests on 61 crystals, our DFT code and VASP agreed within 0.05 eV on a centre and 1 point on a share nine times in ten, but another choice of orbitals often changes a share by 10 to 60% of itself, and typically moves a centre by 0.1 eV, or by 0.3 for an early metal's d and 0.7 for a metal's p."}, "notes": ["Our DFT code projects the states on free atoms' orbitals, made orthogonal by Löwdin's method, and our own script averages over energy, so counts and shares are approximate.", "A shell's centre is the mean energy of the middle 80% of its filled states, over all its element's atoms, and its marks are the means around their 10% and 90% points. Its count includes its share of the bonds, so a formally empty shell has one too.", "In our tests against measurement (in arXiv:1505.05245 and arXiv:2007.11150), r²SCAN put the d states of Zn and Cd 1.6 to 3.2 eV too high.", "Energies are from the valence-band top, and states are counted down to −12 eV, or −17 for Zn 3d and Cl 3p. A shell may have gaps between its marks, so its centre is a mean and needn't be a level. Weight in a distant band can pull a mark far out, and the centre too.", "The shares of the highest filled and the lowest empty state are means over any states that are degenerate with them. Those within 0.3 eV can differ, since a flatter band nearby can outweigh that state.", "The remaining notes are on the crystal's structure and ground state.", "r²SCAN+rVV10 puts Cu's and Ag's filled d levels too high, so such a compound's gap is typically 1 to 2 eV too narrow, and can close."], "caution": "Some of these results are doubtful; see the notes after them.", "structure": {"cell": {"a": 12.634, "b": 11.532, "c": 6.614, "beta": 101.06}, "sites": [["Na", "4e", 0, 0.2293, 0.25], ["Ag", "4e", 0, 0.5989, 0.25], ["Zn", "8f", 0.2, 0.0891, 0.789], ["Cl", "8f", 0.1194, 0.4155, 0.1382], ["Cl", "8f", 0.1326, 0.2483, 0.624], ["Cl", "8f", 0.1341, 0.0708, 0.0917]], "relaxed_in": "r²SCAN+rVV10", "starting_structure": "a calculated one from the Alexandria database"}, "values": {"filled_shells": {"Ag 4d": {"electrons_per_atom": 9.9, "centre_eV": -1.53, "lower_mark_eV": -3.2, "upper_mark_eV": -0.2}, "Zn 3d": {"electrons_per_atom": 10.0, "centre_eV": -6.22, "lower_mark_eV": -6.5, "upper_mark_eV": -4.8}, "Cl 3p": {"electrons_per_atom": 5.7, "centre_eV": -2.82, "lower_mark_eV": -5.1, "upper_mark_eV": -1.3}}, "shares_within_0.3_eV_of_the_valence_band_top_percent": {"Ag 4d": 53, "Cl 3p": 44, "Zn 3d": 1, "the rest": 2}, "shares_within_0.3_eV_of_the_conduction_band_bottom_percent": {"Cl 3p": 8, "the rest": 91}, "shares_of_the_highest_filled_state_percent": {"Ag 4d": 49, "Cl 3p": 49, "Zn 3d": 1, "the rest": 1}, "shares_of_the_lowest_empty_state_percent": {"Cl 3p": 6, "the rest": 94}}, "ground_state": {"method": "r²SCAN+rVV10", "program": "our DFT code", "energy_above_hull_meV_per_atom": 12, "magnetic_order": "none"}, "notes_on_the_results": {"notes": ["The rest of the states lies in shells that aren't named, such as most elements' outer s, or in no orbital, as between the atoms. At the conduction-band bottom it is so large that the named shells are a poor description. Most metals' empty p shells aren't projected on, so their neighbours' counts and shares take in part of that weight."]}, "run_times": {"this_property": ["Our DFT code, r²SCAN+rVV10 single point with density of states (20 atoms, 36 k-points, 441-point k-mesh for the density of states): 95 s on 16 vCPUs (Intel Xeon)."]}}